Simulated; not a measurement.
{"formula": "Gd3ONSe2", "space_group": "C2/m", "property": "surface energy and band edges", "of": {"face": "(1 0 0)", "termination": "Se, with Gd at 1.41 Å beneath it as cut"}, "method": {"name": "r²SCAN on a slab, with HSE06 for the band edges that are marked so", "program": "dft", "known_error": "Magnets with a gap are untested, and on ten faces of other crystals ionisation energies were on average 0.8 eV too low in r²SCAN and 0.4 eV off in HSE06, and up to 1.7 and 1.1 too low."}, "notes": ["The slab was started in the crystal's magnetic order, and no other was tried at the face.", "The band edges are the crystal's own, and leave out the face's states in the gap.", "The moments are sizes, for each element's outermost atoms, however deep those lie. Each is within a sphere whose radius is about 0.4 of its atom's shortest bond, so a change in that bond at the face changes the value by that alone.", "The cut isn't flat, but goes round some atoms.", "The cut breaks 20.7 Gd–Se (2.96 to 3.26 Å) bonds per nm², for the two new faces together.", "The slab's atoms weren't shaken in DFT, so any distortion that orders the orbitals at the face may have been missed. In our tests with a U on six faces whose ions have a choice of orbitals, shaking lowered two surface energies, by 12 and 23%.", "The slab is bare and stoichiometric. A learned potential (PET-OMat, with Tb for Gd) chose its cut and starting positions, from which r²SCAN relaxed it, with its middle held. A reconstruction may have been missed.", "The remaining notes are on the crystal's structure and ground state.", "The gap in r²SCAN is typically 20 to 30% too narrow, by our tests.", "r²SCAN can choose the wrong magnetic order, or give one to a crystal that really has none."], "caution": "Some of these results are doubtful; see the notes after them.", "structure": {"cell": {"a": 15.625, "b": 3.953, "c": 9.8, "beta": 97.49}, "sites": [["Gd", "4i", 0.0448, 0, 0.2611], ["Gd", "4i", 0.1963, 0, 0.6745], ["Gd", "4i", 0.3912, 0, 0.054], ["O", "4i", 0.4647, 0, 0.8608], ["N", "4i", 0.0972, 0, 0.8115], ["Se", "4i", 0.2124, 0, 0.1504], ["Se", "4i", 0.3714, 0, 0.5267]], "relaxed_in": "r²SCAN", "starting_structure": "a calculated one from the Materials Project", "slab": {"atoms": 84, "thickness_A": 23.2, "surface_cell": {"a": 3.95, "b": 19.6, "gamma": 90.0}}}, "values": {"surface_energy_J_per_m2": 0.87, "ionisation_energy_eV": 6.57, "electron_affinity_eV": 4.34, "ionisation_energy_hse06_eV": 6.9, "electron_affinity_hse06_eV": 4.13, "gap_at_face_eV": 1.43, "filled_surface_states_above_valence_top_eV": 0.8, "tensile_surface_stress_averaged_over_directions_N_per_m": 0.2, "outer_atoms_move_out_from_slab_middle_A": {"Se": -0.16}, "moment_within_spheres_of_topmost_atoms_μB": {"Gd": 6.83}, "their_moment_within_spheres_in_the_crystal_μB": {"Gd": 6.81}}, "ground_state": {"method": "r²SCAN", "program": "dft", "energy_above_hull_meV_per_atom": 1, "magnetic_order": "antiferromagnetic", "kind_of_order_is_decided_in_this_method": false}, "notes_on_the_results": {"notes": ["The surface stress isn't converged with thickness: a thinner slab gives 0.0 N/m.", "The remaining notes are on the crystal's structure and ground state.", "The magnetic order is undecided, since the lowest states are too close to rank with confidence."]}, "run_times": {"this_property": ["The learned potential PET-OMat, first guess at the structure, which DFT may not use (28 atoms): 8 s on 4 vCPUs (Intel Xeon).", "The learned potential PET-OMat, screening and relaxations of candidate slabs, 4 runs: from 57 s (at most 96 atoms, 1 face) to 4.2 min (at most 96 atoms, 11 faces) on 16 vCPUs, summing to 9.6 min.", "r²SCAN relaxation in a fixed cell, 6 runs (spin-polarised, cell with vacuum): from 66 s (28 atoms, 10 k-points, 7 steps) to 3.4 min (56 atoms, 10 k-points, 7 steps) on 16 vCPUs (AMD EPYC), summing to 11 min.", "r²SCAN single point, 11 runs (spin-polarised): from 20 s (28 atoms, 24 k-points) to 3.2 min (56 atoms, 18 k-points, cell with vacuum) on 16 vCPUs, summing to 13 min.", "r²SCAN single point with band energies, 4 runs (spin-polarised): from 17 s (28 atoms, 20 k-points, bands at 1 k-point) to 6.4 min (56 atoms, 18 k-points, bands at 32 k-points, cell with vacuum) on 16 vCPUs (AMD EPYC), summing to 15 min.", "HSE06 single point with band energies (28 atoms, 20 k-points, bands at 3 k-points, spin-polarised): 1.7 min on 32 vCPUs (AMD EPYC).", "HSE06 single point, 2 runs (56 atoms, 4 k-points, spin-polarised, cell with vacuum): 9.1 to 11 min each on 16 vCPUs (AMD EPYC).", "Together these used 19 vCPU-hours.", "These runs were for 3 cuts of its faces together."]}}